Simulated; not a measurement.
{"compound": "Ni2(C5H5)2(CO)2", "formula": "C12H10Ni2O2", "g_per_mol": 303.6, "ligands_with_charges_guessed_from_their_bond_lengths": {"C5H5": "c1cc[cH-]c1, bound by 5 C", "CO": "[C-]#[O+], bound by 1 C to 2 metal atoms"}, "crystal": "The start is a measured structure (at 115 K, Evans and Farrugia, 2003, doi:10.1107/S1600536803012984; COD 2202319). Some of its sites were disordered, and only one of each was kept. As it's used here, it's in P-1 and is made of molecules, with 4 C12H10Ni2O2 in a primitive cell.", "method": "Plane-wave PAW DFT in VASP 6.6.1, at 520 eV, without spin–orbit coupling. rev-vdW-DF2 relaxed the crystal, with its cell and in its starting symmetry unless a mode at Γ proved clearly unstable, and the free molecule. r²SCAN-D4, r²SCAN+rVV10 and, in all but the dearest crystals, PBE0-D4 are single points on those structures. The compound is taken to stay this crystal and to evaporate whole: melting, other crystal forms, the loss of a ligand and decomposition weren't calculated, so a value doesn't show that it can be sublimed. Each molecule is in a cube that keeps it over 9 Å from its images, with a dipole correction. The crystal's k-mesh is 2×2×2 for its energies, in a primitive cell of 7.7×10.7×13.5 Å, and repeats over at least 10.5 Å for its relaxation. PBE0's exact exchange is cut off at 7 Å in both phases. No other size of molecule was tried in the vapour. Its vibrations weren't calculated, so it has no vapour pressure, and the crystal's stability is untested.", "known_errors": ["In a check against measurements, rev-vdW-DF2 met our marks for enthalpies and temperatures, but missed our mark for changes between like compounds. They're mostly halides, carbonyls, cyclopentadienyls and β-diketonates, with no amide or alkoxide. Some vibrations, single points and gases' shapes were redone after its first scores.", "On 69 measured crystals the enthalpy's mean error was 13% in rev-vdW-DF2, 13% in r²SCAN-D4, 19% in r²SCAN+rVV10 and 11% in PBE0-D4, with biases of +8%, +3%, +17% and +3%. Part of that is the measurements', as two of one compound differ by 13% on average, in the 39 that have several. In rev-vdW-DF2 the change between 92 like pairs was off by 14 kJ/mol (81% of its mean size), with the right sign in 40 of the 53 changes of 10 kJ/mol or more.", "On 29, the kelvins at which a measured pressure is reached were off by 8%, 12%, 8% and 12%, in that order of methods, and the pressures by a mean 1.0, 1.6, 1.0 and 1.7 powers of ten. For the 16 metal-organics, hypothetical packings included, log10 of the calculated pressure over the measured one averaged +1.2, +1.9, +0.1 and +2.4, and 9 M(acac)3's entropies of sublimation were 12 to 20% too high, which r²SCAN+rVV10's high enthalpies offset.", "Hypothetical packings were off by 24% in 25 enthalpies and 15% in 6 temperatures, in rev-vdW-DF2. The worst temperature, ZrBr4's, was off by -44%.", "A second DFT program, our DFT code, repeated 44 early crystals' static energies on the same structures. It differed by a mean 1.5% in r²SCAN+rVV10, but was always lower in rev-vdW-DF2: by 4 to 7% for compounds with carbon, and by up to 18% for halides.", "In small crystals, 680 eV (six tested) or finer grids (five) moved the static energies by 0.6% at most. Another 3 Å on the least vacuum and the mesh's least repeat (eleven) moved them by up to 0.3%, or 2% in SbI3. A larger cell for the vibrations moved six crystals' entropies by up to 1.6%, and their lowest optical modes by up to 7%, but in 39 whose first cell had forces of over 0.04 eV/Å it moved the entropy by up to 6%, and in 17 of those a low mode by 10 to 58%. ", "For a random 30 early molecules of over 35 atoms, a longer search of the gas's shapes, from another seed, gained at most 0.6 kJ/mol (0.3% of the static energy). "], "spin": {"net_unpaired_electrons": "0", "about": "The lowest that was found in r²SCAN, for the molecule in its starting shape. It's held in both phases, with the crystal's molecules parallel. The others may differ in a metal's own spin, and so needn't be a ladder of couplings. The monomer's spin was chosen separately.", "others_in_kJ_per_mol_above_it": {"2": 116, "4": 352, "6": 658}}, "sublimation": [{"change": "Ni2(C5H5)2(CO)2, crystal → Ni2(C5H5)2(CO)2, gas", "static_energy_kJ_per_mol": {"rev-vdW-DF2": 107.7, "r²SCAN-D4": 101.8, "r²SCAN+rVV10": 115.3, "PBE0-D4": 99.2, "range": "16.1 kJ/mol, 15% of their mean size"}, "enthalpy_at_298_K_kJ_per_mol_guessed_as_2RT_less": {"rev-vdW-DF2": 102.8, "r²SCAN-D4": 96.8, "r²SCAN+rVV10": 110.4, "PBE0-D4": 94.2, "range": "16.2 kJ/mol, 16% of their mean size"}}, {"change": "1/2 Ni2(C5H5)2(CO)2, crystal → NiC6H5O (the monomer), gas", "static_energy_kJ_per_mol": {"rev-vdW-DF2": 175.2, "r²SCAN-D4": 165.2, "r²SCAN+rVV10": 175.0, "PBE0-D4": 120.9, "range": "54.3 kJ/mol, 34% of their mean size"}, "enthalpy_at_298_K_kJ_per_mol_guessed_as_2RT_less": {"rev-vdW-DF2": 170.3, "r²SCAN-D4": 160.2, "r²SCAN+rVV10": 170.0, "PBE0-D4": 116.0, "range": "54.3 kJ/mol, 35% of their mean size"}}], "parts_of_the_first_static_energy_kJ_per_mol": {"parting_the_rigid_molecules_in_rev-vdW-DF2": 108.9, "their_relaxing_in_the_gas_in_rev-vdW-DF2": -1.2, "the_D4_term_of_r²SCAN-D4": 61.7, "the_D4_term_of_PBE0-D4": 104.4}, "in_rev-vdW-DF2": {"mean_bonds_Å": {"measured": {"Ni–C": 2.051, "Ni to Ni (bridged, and perhaps no bond)": 2.363}, "relaxed_crystal": {"Ni–C": 2.047, "Ni to Ni (bridged, and perhaps no bond)": 2.359}, "gas": {"Ni–C": 2.047, "Ni to Ni (bridged, and perhaps no bond)": 2.35}}, "crystal": {"density_g_per_cm3": 1.904, "short_contacts_between_molecules_Å": {"O···H": 2.38, "H···H": 2.1, "C···H": 2.8, "Ni···C": 3.85}, "space_group": "P-1", "hall_symbol": "-P 1", "cell_Å_and_degrees": [7.722, 10.746, 13.46, 77.321, 81.036, 78.131], "fractional_sites": "Ni 0.2284 0.2769 0.4719; Ni 0.4043 0.4039 0.3467; Ni 0.2787 0.1074 0.1504; Ni 0.0880 0.2334 0.0312; O 0.6051 0.1947 0.4772; O 0.0704 0.3879 0.2860; O 0.4188 0.3214 0.0189; O 0.9083 0.1379 0.2286; C 0.4736 0.2602 0.4458; C 0.1835 0.3656 0.3411; C 0.2046 0.1914 0.6299; C 0.1738 0.1047 0.5689; C 0.0700 0.3046 0.6179; C 0.0248 0.1675 0.5158; C 0.9628 0.2924 0.5451; C 0.4677 0.5980 0.3293; C 0.3789 0.5873 0.2472; C 0.6233 0.5006 0.3331; C 0.4861 0.4876 0.1959; C 0.6373 0.4337 0.2492; C 0.3110 0.2538 0.0525; C 0.0329 0.1540 0.1663; C 0.5044 0.0686 0.2265; C 0.3592 0.0272 0.2954; C 0.5403 0.9934 0.1461; C 0.3030 0.9289 0.2564; C 0.4195 0.9053 0.1666; C 0.8573 0.3524 0.9773; C 0.8591 0.2208 0.9682; C 0.0105 0.3922 0.9159; C 0.0086 0.1819 0.8981; C 0.1057 0.2858 0.8684; H 0.3127 0.1716 0.6776; H 0.2527 0.0093 0.5645; H 0.0561 0.3874 0.6545; H 0.9668 0.1308 0.4618; H 0.8514 0.3644 0.5168; H 0.4220 0.6652 0.3816; H 0.2521 0.6448 0.2255; H 0.7180 0.4805 0.3890; H 0.4537 0.4586 0.1296; H 0.7439 0.3550 0.2324; H 0.5770 0.1428 0.2330; H 0.2993 0.0643 0.3642; H 0.6434 0.0009 0.0811; H 0.1914 0.8803 0.2911; H 0.4135 0.8352 0.1206; H 0.7555 0.4102 0.0222; H 0.7599 0.1628 0.0077; H 0.0491 0.4865 0.9048; H 0.0450 0.0882 0.8750; H 0.2312 0.2865 0.8187"}, "gas": {"Ni2(C5H5)2(CO)2": {"search": "The learned potential OrbMol-v2 relaxed 16 shaken starts, with any groups turned, and no other isomer tried. DFT relaxed the shape that it has in the crystal's start, and the potential's lowest. They ended within 0.3 kJ/mol. One ring was then turned halfway to its next atom and it was relaxed again, which gained under 0.3 kJ/mol, if anything.", "ligand_atoms_at_bonding_distance": "Ni has 7 C (×2)", "dipole_D": 1.42, "structure_Å": "Ni 1.165 -0.057 -0.168; Ni -1.143 -0.078 0.275; O -0.235 -2.275 -1.332; O 0.465 0.847 2.464; C -0.121 -1.286 -0.692; C 0.261 0.418 1.379; C 2.437 -0.093 -1.872; C 2.994 -0.853 -0.778; C 2.337 1.268 -1.474; C 3.194 0.039 0.306; C 2.760 1.349 -0.119; C -2.738 1.222 -0.500; C -2.631 1.300 0.915; C -2.954 -0.142 -0.838; C -2.854 -0.016 1.467; C -3.054 -0.907 0.383; H 2.146 -0.502 -2.837; H 3.205 -1.919 -0.787; H 1.944 2.085 -2.074; H 3.588 -0.212 1.288; H 2.762 2.243 0.500; H -2.609 2.044 -1.200; H -2.419 2.196 1.494; H -3.035 -0.548 -1.843; H -2.852 -0.270 2.523; H -3.235 -1.977 0.448"}, "NiC6H5O (the monomer)": {"search": "The learned potential OrbMol-v2 relaxed 32 shaken starts, with its groups turned and its ligands swung about the metal. DFT relaxed the shape that it has in the crystal's start, and the potential's lowest. They ended within 0.3 kJ/mol. One ring was then turned halfway to its next atom and it was relaxed again, which gained under 0.3 kJ/mol, if anything.", "net_unpaired_electrons": 1, "ligand_atoms_at_bonding_distance": "Ni has 6 C", "dipole_D_in_r²SCAN": 1.72, "structure_Å": "Ni 0.399 0.131 -0.069; O 2.513 -1.854 -0.108; C 1.678 -1.043 -0.096; C -1.168 1.382 -0.749; C -0.978 1.556 0.676; C -1.532 0.036 -0.986; C -1.226 0.317 1.311; C -1.533 -0.639 0.282; H -1.050 2.157 -1.503; H -0.695 2.484 1.167; H -1.743 -0.417 -1.951; H -1.166 0.113 2.376; H -1.743 -1.694 0.440"}}}, "run_times": ["r²SCAN single point on a molecule, to choose its spin, in VASP, 7 runs (13 to 26 atoms): 60 to 215 s each on 16 vCPUs (AMD EPYC, Intel Xeon).", "rev-vdW-DF2 relaxation of a crystal and its cell in VASP (104 atoms): 913 s on 16 vCPUs (AMD EPYC).", "single points on a crystal, up to r²SCAN+rVV10, in VASP (104 atoms): 855 s on 16 vCPUs (AMD EPYC).", "single points on a crystal, up to PBE0, in VASP (104 atoms): 8,473 s on 32 vCPUs (AMD EPYC).", "rev-vdW-DF2 single point on a molecule in its crystal's shape, in VASP, 2 runs (26 atoms): 104 to 129 s each on 16 vCPUs (AMD EPYC).", "a search of a molecule's shapes, with the learned potential OrbMol-v2, 5 runs (13 to 26 atoms): 26 to 62 s each on 8 vCPUs (AMD EPYC).", "rev-vdW-DF2 relaxation of a molecule in VASP, 9 runs (13 to 26 atoms): 445 to 1,491 s each on 16 vCPUs (AMD EPYC, Intel Xeon).", "single points on a molecule, up to r²SCAN+rVV10, in VASP, 4 runs (13 to 26 atoms): 389 to 2,683 s each on 16 vCPUs (AMD EPYC, Intel Xeon).", "single points on a molecule, up to PBE0, in VASP, 2 runs (13 to 26 atoms): 235 to 905 s each on 16 vCPUs (AMD EPYC)."]}